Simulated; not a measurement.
{"formula": "Sr2GaO3Cl", "space_group": "P4/nmm", "property": "spin–orbit splittings at the band edges", "method": {"name": "r²SCAN with spin–orbit coupling", "program": "dft", "known_error": "In our tests on 11 semiconductors with no atom heavier than tellurium, r²SCAN's split-off energies were typically 5% under the measured ones (in Carrier and Wei, arXiv:cond-mat/0403409), while its gaps are usually too narrow, and its spin splittings have had only one test against measurement (Sakano et al., arXiv:1205.3005)."}, "notes": ["The bands, and so the gap, were made self-consistent with spin–orbit coupling, with no atom moved.", "The crystal has an inversion, which with time reversal keeps every level twofold, so no band's spins are split.", "The remaining notes are on the crystal's structure and ground state.", "The gap in r²SCAN is typically 20 to 30% too narrow, by our tests."], "structure": {"origin_choice": 2, "cell": {"a": 3.881, "c": 14.55}, "sites": [["Sr", "2c", 0.25, 0.25, 0.0938], ["Sr", "2c", 0.25, 0.25, 0.3413], ["Ga", "2c", 0.25, 0.25, 0.7968], ["O", "2c", 0.25, 0.25, 0.9254], ["O", "4f", 0.75, 0.25, 0.2283], ["Cl", "2c", 0.25, 0.25, 0.5775]], "relaxed_in": "r²SCAN", "starting_structure": "a calculated one, made by putting other elements into a structure from the Materials Project or the Crystallography Open Database and relaxing it with the learned potential PET-OMat"}, "values": {"r²SCAN_gap_without_the_coupling_eV": 3.09, "r²SCAN_gap_with_the_coupling_eV": 3.09, "valence_top_at": "M", "conduction_bottom_at": "Γ", "valence_spin_splitting_meV": 0, "valence_spin_splitting_coefficient_α_eV_Å": 0, "conduction_spin_splitting_meV": 0, "conduction_spin_splitting_coefficient_α_eV_Å": 0}, "ground_state": {"method": "r²SCAN", "program": "dft", "energy_above_hull_meV_per_atom": 0, "magnetic_order": "none"}, "notes_on_the_results": {"notes": ["Without the coupling, neither edge is a threefold level that lies clear of the other bands, so no split-off energy is given."]}, "run_times": {"this_property": ["r²SCAN+SOC single point with band energies (14 atoms, 50 k-points, with a search for the band edges over many further k-points): 12 s on 16 vCPUs (AMD EPYC)."]}}